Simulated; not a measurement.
{"formula": "BaRh2Ga3", "space_group": "Cmcm", "property": "Bader charges", "method": {"name": "r²SCAN, with Bader's analysis of the density", "program": "our DFT code", "known_error": "In our tests on over 100 crystals, our DFT code's and VASP's mean charges of an element differed by 0.01 e in the median, and by about 0.3 e at most, in perchlorates, where our DFT code's match a calculation with all the electrons."}, "notes": ["A Bader charge is not an oxidation state: in a salt it's usually smaller, and in an alloy it also counts how the atoms share the space.", "Our own script averages the atoms' charges, and gives any maximum of the density on a bond between two like atoms of a non-metal or metalloid to those atoms.", "Electrons between the atoms, as in an electride, count as an atom's unless the density has a maximum there."], "structure": {"cell": {"a": 10.67, "b": 7.692, "c": 5.684}, "sites": [["Ba", "4c", 0, 0.151, 0.25], ["Rh", "8e", 0.3091, 0, 0], ["Ga", "4c", 0, 0.5787, 0.25], ["Ga", "8g", 0.1998, 0.7805, 0.25]], "relaxed_in": "r²SCAN", "starting_structure": "a calculated one from the Open Quantum Materials Database"}, "values": {"mean_charges_e": {"Ba": 1.19, "Rh": -0.82, "Ga": 0.15}, "mean_basin_volumes_Å3": {"Ba": 25.8, "Rh": 20.3, "Ga": 16.8}}, "ground_state": {"method": "r²SCAN", "program": "our DFT code", "energy_above_hull_meV_per_atom": 0, "magnetic_order": "none"}, "run_times": {"this_property": ["Our DFT code, r²SCAN single point with Bader charges (12 atoms, 420 k-points): 15 s on 16 vCPUs (AMD EPYC)."]}}